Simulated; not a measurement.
{"formula": "CdSiAsP", "space_group": "I2_12_12_1", "property": "point defect", "of": {"defect": "As on Si's site"}, "method": {"name": "HSE06 supercell at one k-point, with the atoms held where r²SCAN left them after a search in PBEsol, and corrected for its size", "program": "VASP 6.6.1, with our DFT code for the band gap and the permittivities, and pydefect 0.10.1 for the correction", "known_error": "This sort of defect wasn't checked systematically, but donors' levels deeper than 0.1 eV were 0.3 eV from measured ones on average, and anion vacancies' 0.5 eV."}, "notes": ["Charges from +1 to −1 were calculated, in a supercell of 48 atoms whose images lie 10.7 Å apart. There, at one mean-value k-point, away from Γ, VASP relaxed nine defect structures with PBEsol, and then, with r²SCAN, the best at each charge that the defect held. A relaxation stops, often at its first step in the second functional, once it is predicted to gain under 4 meV more in the first or 8 meV in the second, and that gain is counted. One that runs out of steps may have up to 50 meV left. The size correction (after Kumagai and Oba) uses a static permittivity of 12.6 to 13.2 by axis.", "Only the nearest neighbours are listed, so longer bonds may be left out.", "The remaining notes are on the crystal's structure and ground state.", "The gap in r²SCAN is typically 20 to 30% too narrow, by our tests."], "values": {"host_band_gap_eV": 1.85, "stable_charges": [1, 0, -1], "transition_levels": [{"charges": "+1/0", "above_valence_band_eV": 1.35, "below_conduction_band_eV": 0.5}, {"charges": "0/-1", "above_valence_band_eV": 1.59, "below_conduction_band_eV": 0.26}]}, "structure": {"cell": {"a": 5.766, "b": 5.846, "c": 10.705}, "sites": [["Cd", "4c", 0, 0.25, 0.1173], ["Si", "4c", 0, 0.25, 0.6208], ["As", "4a", 0.2884, 0, 0.25], ["P", "4b", 0.25, 0.5485, 0]], "relaxed_in": "r²SCAN", "starting_structure": "a calculated one, made by putting other elements into a structure from the Materials Project or the Crystallography Open Database and relaxing it with the learned potential PET-OMat"}, "ground_state": {"method": "r²SCAN", "program": "our DFT code", "energy_above_hull_meV_per_atom": 6, "magnetic_order": "none"}, "notes_on_the_results": {"notes": ["VASP then ran HSE06 on three of the defect's structures and on the perfect cell, with the atoms held. Those are the states that were stable in r²SCAN or might become so, and the hybrid hasn't tested any other charge. The valence-band top is the perfect cell's highest level, moved by r²SCAN's step from its k-point to the true top, and the gap of 1.8 eV is HSE06's by our DFT code.", "As the Fermi level rises through the gap, the defect's charge goes from +1 to 0, then −1. (+1/0) lies 1.35 eV above the valence-band top and 0.50 eV below the conduction-band bottom. (0/−1) lies 1.59 eV above the valence-band top and 0.26 eV below the conduction-band bottom.", "Counting from the valence-band top, the study from r²SCAN's energies, in the same gap, has (+1/0) at 1.24 eV; (0/−1) at 1.54 eV.", "At a charge of +1, it has 2 P at 2.34 Å and 2 As at 2.45 Å, where Si had 2 P at 2.27 Å and 2 As at 2.35 Å. At a charge of 0, with one unpaired electron and 77% of the atoms' spin on two P and three As, it has 2 P at 2.42 Å and 2 As at 2.50 Å, where Si had 2 P at 2.27 Å and 2 As at 2.35 Å. At a charge of −1, it has 2 P at 2.46 to 2.54 Å and 2 As at 2.51 to 2.57 Å, where Si had 2 P at 2.27 Å and 2 As at 2.35 Å."]}, "run_times": {"this_property": ["Our DFT code, r²SCAN single point (8 atoms, 72 k-points): 8 s on 4 vCPUs (AMD EPYC).", "Our DFT code, HSE06 single point with band energies (8 atoms, 75 k-points, bands at 5 k-points): 75 s on 16 vCPUs (AMD EPYC).", "Our DFT code, r²SCAN single point with band energies (8 atoms, 5×5×5 k-mesh, bands at 4 k-points): 13 s on 4 vCPUs (AMD EPYC).", "Our DFT code, r²SCAN DFPT Γ-point phonons, permittivity and Born charges with their ground state (8 atoms, 128 k-points, further k-points of its own for the field's response): 43 s on 16 vCPUs (AMD EPYC).", "pydefect, finite-size charge corrections, 10 runs: 2 to 3 s each on 4 vCPUs, summing to 24 s.", "Its runs, timed or not, include those on the perfect crystal, and the semilocal search for the defect's structures."]}}